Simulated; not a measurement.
{"formula": "Ca2AlWO6", "space_group": "P2_1/c", "property": "a calculation that gave no result", "of": {"calculation": "magnetocrystalline anisotropy", "settings": {"functional": "r2SCAN", "self-consistent": false}}, "method": {"name": "magnetocrystalline anisotropy, for the crystal as relaxed in r²SCAN+U (U = 3 eV on W)", "program": "dft"}, "notes": ["The remaining notes are on the crystal's structure and ground state.", "The gap in r²SCAN+U may be too narrow, but a U on Mo or W can also open a gap in a crystal that is really a metal.", "The magnetic orders were compared without spin–orbit coupling, which is strong on W, and can change which is lowest.", "r²SCAN+U can choose the wrong magnetic order, or give one to a crystal that really has none.", "A U can give moments to a compound with one d electron that really has none, as it does the metal SrVO₃, and VO₂, whose ions really pair."], "caution": "The crystal's structure or ground state is in some doubt; see the notes after the results.", "structure": {"cell": {"a": 5.32, "b": 5.406, "c": 9.332, "beta": 125.11}, "sites": [["Ca", "4e", 0.2464, 0.0393, 0.7516], ["Al", "2a", 0, 0, 0], ["W", "2d", 0.5, 0, 0.5], ["O", "4e", 0.1784, 0.2089, 0.4655], ["O", "4e", 0.2433, 0.7024, 0.4607], ["O", "4e", 0.3151, 0.0175, 0.243]], "relaxed_in": "r²SCAN+U (U = 3 eV on W)", "starting_structure": "a calculated one from the Alexandria database"}, "ground_state": {"method": "r²SCAN+U", "program": "dft", "energy_above_hull_meV_per_atom": 26, "magnetic_order": "ferromagnetic"}, "notes_on_the_results": {"notes": ["The anisotropy is not settled, since second variation couldn't be solved, and self-consistent runs alone aren't made for an order of so low a symmetry. The finest k-mesh has 64 points, with a smearing of 0.05 eV.", "The remaining notes are on the crystal's structure and ground state.", "The lowest calculated mixture of competing phases rests on the fitted energy of W, with which that metal's compounds are usually off by 0.1 eV for each of its atoms, and seldom by over 0.3. Alloys and other metal-rich compounds of W are left out in r²SCAN+U, and one of them might lower the mixture."]}, "run_times": {"this_calculation": ["r²SCAN single point with force-theorem magnetic anisotropy, stopped by an error (20 atoms, 54 k-points, spin-polarised): 28 s on 16 vCPUs (AMD EPYC).", "r²SCAN single point (20 atoms, 54 k-points, spin-polarised): 46 s on 4 vCPUs (AMD EPYC).", "r²SCAN single point (20 atoms, 64 k-points, spin-polarised): 19 s on 16 vCPUs (AMD EPYC).", "pymatgen, Ewald sums of magnetic dipoles: 1 s on 4 vCPUs (AMD EPYC).", "Together these used 16 vCPU-minutes."]}}